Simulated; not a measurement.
{"formula": "UAu2Al2", "space_group": "P4/nmm", "property": "plasma frequency and Fermi velocity", "method": {"name": "r²SCAN", "program": "The DFT code and BoltzTraP2 26.3.1", "known_error": "In our tests on 28 metals, its plasma frequencies missed the measured ones by 13% in the median and were mostly too high, most of all in the magnets Fe and FeSn, at 1.7 and 2.6 times the measured."}, "notes": ["BoltzTraP2 interpolated the bands from 2806 irreducible k-points. The sums over the Fermi surface are at 300 K, without spin–orbit coupling, averaged over magnetic domains. The plasma frequency is Drude's, unscreened. All electrons are taken to have one mean free path λ, which isn't calculated. Correlations that make electrons heavier are left out.", "In reality an actinide's 5f bands are much changed by spin–orbit coupling and by correlation, which are left out, so these figures are only a rough guide wherever those bands reach the Fermi level.", "These are the figures of the magnetic order that is given, and can change much with that order.", "The remaining notes are on the crystal's structure and ground state.", "A partly filled 5f shell has several states in r²SCAN, and a calculation can end in one that is up to 0.1 eV per atom above the lowest, with another gap and another ranking of the magnetic orders. In our tests, r²SCAN's volumes for metals with moments on uranium ran from 4% too small to 7% too large.", "DFT can miss strong correlation in the 5f bands of uranium, so the real states at the Fermi level may be quite different.", "r²SCAN can give a metal moments that are too large, or that the real one lacks, and can choose the wrong order."], "caution": "The crystal's structure or ground state is in some doubt; see the notes after the results.", "values": {"plasma_frequency_eV": 3.03, "rms_fermi_velocity_1e5_m_per_s": 3.33, "resistivity_times_mean_free_path_1e-16_ohm_m2": 19.1, "lowest_plasma_frequency_eV": 2.8, "highest_plasma_frequency_eV": 3.13, "resistivity_times_mean_free_path_along_best_axis_1e-16_ohm_m2": 18.0, "resistivity_times_mean_free_path_along_worst_axis_1e-16_ohm_m2": 21.7}, "structure": {"origin_choice": 2, "cell": {"a": 4.342, "c": 10.564}, "sites": [["U", "2c", 0.25, 0.25, 0.2478], ["Au", "2a", 0.75, 0.25, 0], ["Au", "2c", 0.25, 0.25, 0.6316], ["Al", "2b", 0.75, 0.25, 0.5], ["Al", "2c", 0.25, 0.25, 0.8672]], "relaxed_in": "r²SCAN", "starting_structure": "a calculated one from the Materials Project"}, "ground_state": {"method": "r²SCAN", "program": "dft", "energy_above_hull_meV_per_atom": 0, "magnetic_order": "antiferromagnetic"}, "notes_on_the_results": {"notes": ["The plasma frequency is 3.13 eV in the ab plane and 2.80 along c, with a root mean square of 3.03. On their own k-mesh, these sums have 0.63 states per eV and atom at the Fermi level.", "The resistivity times λ is 18.0 × 10⁻¹⁶ Ω m² in the ab plane and 21.7 along c, with a harmonic mean of 19.1.", "The remaining notes are on the crystal's structure and ground state.", "The ground state's moments on uranium are the spins alone, without the orbital moments that spin–orbit coupling brings. The real moments on uranium, and their order, may be quite different, and in many such metals they vanish.", "In its magnetic order, a distortion strains the crystal by up to 0.5% and shifts atoms by up to 0.02 Å, which is averaged out in the structure that is given."]}, "run_times": {"this_property": ["r²SCAN single point with band energies, 16 runs (20 atoms, 216 k-points, spin-polarised): from 3.1 min (bands at 59 k-points) to 6.8 min (bands at 387 k-points) on 16 vCPUs (AMD EPYC), summing to 81 min.", "BoltzTraP2, band interpolation and Boltzmann transport, 5 runs (20 atoms, 32 bands): from 6 s (59 irreducible k-points) to 52 s (2,806 irreducible k-points) on 4 vCPUs (AMD EPYC), summing to 84 s.", "Together these used 22 vCPU-hours."]}}